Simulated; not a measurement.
{"formula": "La2YZrO", "space_group": "P4/mmm", "property": "magnetic ground state among collinear orders", "method": {"name": "r²SCAN+rVV10", "program": "dft", "known_error": "On metals with no moment on V to Ni or in an f shell in our tests, it told rightly whether a magnet has a net moment or is an antiferromagnet in 4 of 7, gave moments to 7 of 18 that have no magnetic order, and made weak magnets' moments several times too large. Its competing phases and elements may have used any of our builds. Put on one zero, their energies agreed within 0.13 meV per atom in nine of ten, but about one magnetic run in fifty ended in another state."}, "notes": ["The moments are spins alone, and a site's is that within a sphere whose radius is about 0.4 of its atom's shortest bond."], "caution": "Some of these results are doubtful; see the notes after them.", "values": {"magnetic_order": "antiferromagnetic", "kind_of_order_is_decided_in_this_method": true, "net_moment_μB_per_formula_unit": 0.0, "site_moments_μB": {"Zr": [0.81, -0.81]}, "list_of_orders": [{"order": "the ground state's order (spins opposed in none of the Zr–Zr pairs at 4.61 Å and all at 5.18 Å)", "energy_meV_per_magnetic_atom": -18.0}, {"order": "spins opposed in all of the Zr–Zr pairs at 4.61 Å and none at 5.18 Å", "energy_meV_per_magnetic_atom": -12.7}, {"order": "parallel spins (0.1 μB on Zr)", "energy_meV_per_magnetic_atom": 0}]}, "structure": {"cell": {"a": 5.223, "c": 4.579}, "sites": [["La", "2e", 0, 0.5, 0.5], ["Y", "1a", 0, 0, 0], ["Zr", "1c", 0.5, 0.5, 0], ["O", "1b", 0, 0, 0.5]], "relaxed_in": "r²SCAN+rVV10", "starting_structure": "a calculated one from the Alexandria database"}, "ground_state": {"method": "r²SCAN+rVV10", "program": "dft", "energy_above_hull_meV_per_atom": 100}, "notes_on_the_results": {"notes": ["By their coarse meshes of k-points, the list's energies can be several meV off.", "Spins are parallel out to 4.58 Å, and opposed in all of the Zr–Zr pairs at 5.22 Å and in all at 6.95 Å. The spins form alternating (110) layers, 3.7 Å apart. Only some starts reach its moments, and DFT often gives such a metal moments that the real one lacks, so this one's may not be real.", "This is the lowest state found from eight collinear starts. The list's distances and energies, per Zr, are from rougher runs with fewer k-points, on the structure relaxed from parallel spins. With the two compared states relaxed and with the full k-points, this state lies 14.7 meV per Zr below the state without moments."]}}